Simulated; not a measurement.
{"fragment": "cyclo[C(CH2CH3)(SiCl2)CHCHCHCH]", "formula": "SiC7H9Cl2", "face": "CsCl-type RuSi(110)", "about": "Part of a network of reactions for the thermal atomic layer deposition of RuSi on itself. The slab was cut from the crystal at rev-vdW-DF2's lattice (a = 2.931 Å), and is 6.3 Å thick, with its lowest 50% of atoms held and Ru and Si outermost. In rev-vdW-DF2 it had the lowest surface energy of 8 endings of 5 low-index faces that aren't polar, each in its smallest cell, at chemical potentials midway between those of the film's equilibria with its two neighbouring solids. In rev-vdW-DF2's tests of this slab with Cl, CO and an adatom, a finer k-mesh than the energies' moved an energy of adsorption by up to 0.03 eV (1.5%), a wider cell (where the site was the same) by 0.02 eV (1.1%), and more held layers by 0.04 eV (2.2%), where the percentages are of those energies' mean size. The film is taken to be this form of the crystal, though it may grow in another, or be amorphous.", "method": "Plane-wave PAW DFT. rev-vdW-DF2 made the structures and vibrations, from starts that learned potentials proposed, and r²SCAN+rVV10, optB88-vdW and RPBE are single points on those structures. optB88-vdW is close kin to rev-vdW-DF2, so their agreement shows little, and RPBE has no dispersion, so it binds large fragments too weakly. A star marks what is adsorbed. Each fragment is alone in its cell on a clean face, where a film that grows is crowded and rough. Energies are electronic, with no zero-point energy unless they say so. The slab is Ru56Si56, with its lowest 56 atoms held, in a cell of 1.70 nm² by 25 Å, with a dipole correction. Its k-mesh is 2×2 shifted for structures and 3×3 for energies, which are extrapolated from a Gaussian smearing of 0.2 eV. Each energy had a search for lower electronic states. rev-vdW-DF2's also tested for a magnet, and the other methods have spin only where it found one. Free molecules and solids were relaxed in rev-vdW-DF2 too, in cells and meshes of their own, and each method has one cutoff for them and the slab. Atoms count as bonded within 1.22 times the sum of their covalent radii plus 0.1 Å, and hollows of different stacking aren't told apart. Wavenumbers are with the slab held still, so by the reduced mass the stretch of a bond to one of its atoms is too low, by up to about half where that atom is much the lighter.", "search": "The learned potential PET-MAD relaxed 112 starts, which were made by docking it at random sites. It then tried 96 changes to the lowest. Another learned potential relaxed 144 more starts. DFT relaxed 4 of the proposed structures.", "known_errors": ["Against 9 binding energies of H, O and small molecules on Ru, Rh and Ir, derived from measurements, the mean absolute error was 0.33 eV (29% of the mean size) in rev-vdW-DF2, 0.49 (43%) in r²SCAN+rVV10, 0.33 (29%) in optB88-vdW and 0.29 (25%) in RPBE. In rev-vdW-DF2, all of them were too strong. RPBE's error is mostly that of NH₃ and two alkanes, which it binds too weakly or not at all. In rev-vdW-DF2, 7 differences between them of over 0.2 eV (0.61 on average) were 25% off, and 100% had the right sign. So rev-vdW-DF2 missed our pass mark (0.2 eV and 25%, with differences under 50% off and 85% right in sign). Trends between faces are barely tested. No measured case had a halogen, a precursor or a large ligand, or was on Mo or a compound.", "A random 75 early fragments were searched again, about three times as hard and from another seed. In rev-vdW-DF2 that found a state over 0.1 eV lower (3% of a mean formation energy) in 6 of them, by at most 0.8 eV. The larger ones among them had had about 50 to 65 starts on PET-MAD, where later ones have 112."], "first_starts_that_became_something_else_on_PET-MAD": {"(EtCp)* + SiCl2*": 11, "cyclo[C(CH2CH3)CH(SiCl2)CHCHCH]*": 10, "[CH3][CH2][C]12[CH][CH][CH][CH]1[Si]2([Cl])[Cl]*": 6, "cyclo[C(CH2CH3)(SiCl2)CHCCHCH]* + H*": 2, "others": 1}, "formation_energy_eV": {"reaction": "7 CH4(g) + SiH4(g) + 2 HCl(g) → cyclo[C(CH2CH3)(SiCl2)CHCHCHCH]* + 12.5 H2(g)", "rev-vdW-DF2": 3.3, "r²SCAN+rVV10": 4.06, "optB88-vdW": 3.39, "RPBE": 6.79, "range": "3.49 eV, 80% of their mean size (0.76 eV without RPBE)", "signs": "agree"}, "in_rev-vdW-DF2": {"bonded": "Si to 1 Ru and 1 Si; Cl to 1 Ru; C to 1 Ru (×4)", "bonds_to_the_slab_Å": {"Si9–Ru(s)": [2.37], "Si9–Si(s)": [2.79], "Cl11–Ru(s)": [2.6], "C12–Ru(s)": [2.3], "C14–Ru(s)": [2.27], "C16–Ru(s)": [2.24], "C18–Ru(s)": [2.4]}, "own_bonds_Å": {"C1–C5": 1.53, "C5–C8": 1.58, "C8–Si9": 1.96, "Si9–Cl10": 2.1, "Si9–Cl11": 2.21, "C8–C12": 1.52, "C12–C14": 1.43, "C14–C16": 1.49, "C8–C18": 1.54, "C16–C18": 1.42}, "bader_charge_e": -0.27, "bader_charges_e": {"C1": 0.03, "C5": 0.04, "C8": -0.57, "Si9": 1.91, "Cl10": -0.74, "Cl11": -0.67, "C12": -0.13, "C14": -0.13, "C16": -0.12, "C18": -0.12}, "work_function_eV": {"clean": 5.13, "with_it": 4.68}, "d_band_centre_of_the_bonded_atoms_when_clean_eV": -1.32, "largest_move_of_a_slab_atom_Å": 0.23, "wavenumbers_cm-1": "51 60 75 109 112 153 156 164 166 176 209 260 263 313 353 385 391 399 421 499 572 598 723 768 778 791 823 861 878 915 926 959 975 1006 1032 1050 1067 1123 1215 1287 1289 1294 1325 1359 1362 1421 1448 1452 2939 2952 2992 3012 3026 3063 3077 3084 3096", "poses_and_their_eV_above_it_on_the_structures_mesh": [["Si to 1 Ru and 1 Si; Cl to 1 Ru; C to 1 Ru (×4)", 0.0], ["Si to 1 Ru; Cl to 1 Ru; C to 1 Ru (×3); C to 1 Si", 0.14]], "structure_Å": "C1 0.00 0.00 4.97; H2 -0.18 0.07 6.06; H3 -0.05 -1.06 4.70; H4 1.02 0.35 4.79; C5 -1.05 0.84 4.25; H6 -2.05 0.52 4.59; H7 -0.95 1.89 4.56; C8 -1.07 0.81 2.68; Si9 -2.45 2.09 2.11; Cl10 -3.89 2.15 3.63; Cl11 -1.26 3.91 2.49; C12 -1.32 -0.63 2.23; H13 -2.20 -1.16 2.62; C14 -0.07 -1.28 2.07; H15 0.12 -2.31 2.38; C16 1.01 -0.25 2.10; H17 2.01 -0.47 2.48; C18 0.39 1.02 2.23; H19 0.92 1.90 2.60; Si(s) -1.06 1.38 -0.20; Ru(s) -3.36 2.22 -0.07; Ru(s) -1.05 3.99 -0.09; Ru(s) -1.02 -1.17 0.01; Ru(s) 1.23 0.59 0.03"}, "run_times": ["a search for a fragment's poses with the learned potential PET-MAD (131 atoms): 904 s on 16 vCPUs (AMD EPYC).", "relaxations with a learned potential, and not DFT (131 atoms): 30 s on one shared H100.", "rev-vdW-DF2 relaxation of a slab, 5 runs (112 to 131 atoms): 51 to 261 s each on 16 vCPUs (AMD EPYC, Intel Xeon).", "rev-vdW-DF2 single point on a slab, with a search for lower electronic states, 3 runs (112 to 131 atoms): 32 to 483 s each on 16 vCPUs (AMD EPYC).", "r²SCAN+rVV10 single point on a slab, with a search for lower electronic states, 2 runs (112 to 131 atoms): 232 to 267 s each on 16 vCPUs (AMD EPYC).", "optB88-vdW single point on a slab, with a search for lower electronic states, 2 runs (112 to 131 atoms): 64 to 83 s each on 16 vCPUs (AMD EPYC).", "RPBE single point on a slab, with a search for lower electronic states, 2 runs (112 to 131 atoms): 51 to 85 s each on 16 vCPUs (AMD EPYC).", "rev-vdW-DF2 force constants of an adsorbate by finite differences in the DFT code, 4 runs (131 atoms): 811 to 877 s each on 16 vCPUs (AMD EPYC)."]}